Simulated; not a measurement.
{"formula": "La2W2O9", "space_group": "P-1", "property": "point defect", "of": {"defect": "Mg on La's site", "site": ["La", "2i", 0.3427, 0.8486, 0.742]}, "method": {"name": "r²SCAN supercell at one k-point, searched from several starting structures in PBEsol, relaxed in VASP, given its energies by single points in our DFT code, corrected for its size, and set against HSE06's band edges", "program": "VASP 6.6.1 for the supercells' structures, with our DFT code for their energies, our DFT code for the band edges and the permittivity, and pydefect 0.10.1 for the correction", "known_error": "Twenty-four acceptors' levels were 0.26 eV from measured ones on average, and mostly too deep, and localised holes were up to 0.8 eV too deep; formation energies were 0.5 eV off for Schottky and Frenkel pairs, nearly all in halides, and a like calculation of neutral oxygen vacancies was 0.8 eV off. All those tests but the oxygen vacancies' had VASP's energies for the supercells, and not our DFT code's. The cells weren't relaxed again in our DFT code, which would usually change the energies only slightly. A capture's relaxation and emission peak are more sensitive to that."}, "notes": ["The remaining notes are on the crystal's structure and ground state.", "In a wide-gap oxide of Ti, V, Nb, Ta, Mo or W, the gap in r²SCAN is typically 0 to 15% below the measured edge of absorption, by our tests."], "caution": "Some of these results are doubtful; see the notes after them.", "values": {"host_band_gap_eV": 4.49, "stable_charges": [3, 1, 0, -1], "further_charges_may_be_stable": true, "transition_levels": [{"charges": "+3/+1", "above_valence_band_eV": null, "below_conduction_band_eV": null}, {"charges": "+1/0", "above_valence_band_eV": null, "below_conduction_band_eV": null}, {"charges": "0/-1", "above_valence_band_eV": 1.22, "below_conduction_band_eV": 3.27, "kind": "hole localised at the defect"}], "formation_energy_with_fermi_level_at_valence_band_top_eV": {"+3": null, "+2": null, "+1": null, "0": 2.94, "-1": 4.16}, "formation_energy_with_fermi_level_in_mid_gap_eV": 1.91, "growth_for_these_energies": {"favours_the_defect": "most", "chemical_potentials_from_elements_at_0_K_eV": {"Mg": -4.87, "La": -8.11}, "in_equilibrium_with": ["O₂ gas at 1000 K and 1 bar", "solid MgWO₄ from the Materials Project"]}, "unpaired_electrons": {"+3": null, "+1": null, "0": 1, "-1": 0}, "capture_of_a_carrier": {"charge_before": 0, "captures": "electron", "zero_phonon_line_eV": 3.27, "relaxation_energy_eV": 1.35, "mean_phonon_energy_meV": 46, "huang_rhys_factor": 29.4, "classical_barrier_to_nonradiative_capture_eV": 0.68, "emission_peak_if_radiative_eV": 1.91, "emission_width_at_300_K_eV": 0.7}}, "structure": {"cell": {"a": 7.048, "b": 7.292, "c": 7.304, "alpha": 70.42, "beta": 83.41, "gamma": 84.98}, "sites": [["La", "2i", 0.124, 0.4123, 0.2708], ["La", "2i", 0.3427, 0.8486, 0.742], ["W", "2i", 0.2219, 0.9385, 0.2711], ["W", "2i", 0.3435, 0.3543, 0.7971], ["O", "2i", 0.0091, 0.0955, 0.2288], ["O", "2i", 0.1581, 0.7459, 0.4909], ["O", "2i", 0.1545, 0.354, 0.65], ["O", "2i", 0.1818, 0.5282, 0.9038], ["O", "2i", 0.2275, 0.8181, 0.0887], ["O", "2i", 0.3127, 0.0899, 0.4166], ["O", "2i", 0.3564, 0.1973, 0.0544], ["O", "2i", 0.4786, 0.4649, 0.292], ["O", "2i", 0.4873, 0.1542, 0.7233]], "relaxed_in": "r²SCAN", "starting_structure": "a measured one from the Crystallography Open Database"}, "ground_state": {"method": "r²SCAN", "program": "our DFT code", "energy_above_hull_meV_per_atom": 0, "magnetic_order": "none"}, "notes_on_the_results": {"notes": ["Charges from +3 to −1 were calculated, in a supercell of 78 atoms whose images lie 9.7 Å apart. There, at one mean-value k-point, away from Γ, VASP relaxed 14 defect structures with PBEsol, and then, with r²SCAN, the best at each charge that the defect held. A relaxation stops, often at its first step in the second functional, once it is predicted to gain under 4 meV more in the first or 8 meV in the second, and that gain is counted. One that runs out of steps may have up to 50 meV left. The size correction (after Kumagai and Oba) uses a static permittivity of 15 to 39 by axis. Of two sites it is on the one that is lowest at a charge of −1, by 0.13 eV in PBEsol. Its other charges were started only there, and on another site its levels may differ.", "Aligned by the mean electrostatic potential, HSE06's valence-band top lies 0.69 eV below r²SCAN's, and its conduction-band bottom 0.41 eV above r²SCAN's, whose gap is 3.39 eV with the supercell's settings. These values leave out spin–orbit coupling, which narrows the ground state's gap by 0.02 eV. Unless it is said below, a deep level stays put while those edges move, so its depth changes by that edge's shift.", "The formation energies and levels are from single points in our DFT code with r²SCAN, at the same k-point, on the structures that VASP relaxed: the perfect cell's and the defect's at charges of +3, +2, +1, 0 and −1, and also as the trapped hole distorts it. The elements' energies are our DFT code's too, as the chemical potentials are. The structures, the spins, the orbitals that decide which states count and the relaxation that follows a capture are VASP's. So are r²SCAN's own gap and band edges above, and the energy by which the perfect crystal traps a carrier, which therefore compares only roughly with the energies here.", "A charge between +3 and +1 may be stable too. The level (+1/0) isn't settled, since if the localised hole comes out too deep, it comes out too near the valence band. At the level (0/−1) the hole is localised on a single O (one with 2 La and 1 W neighbours). Its energy is taken from the orbital that it empties, in the distorted cell with that orbital filled, since r²SCAN would spread it out, and moves with the valence-band top from r²SCAN to HSE06.", "At a charge of −1, it has 4 O at 2.00 to 2.11 Å, where La had 9 O at 2.46 to 2.69 Å (of which 5 O are now 3.14 to 3.70 Å away), and lies 1.0 Å off the site. At a charge of +1, it has 5 O at 1.97 to 2.65 Å, where La had 9 O at 2.46 to 2.69 Å (of which 4 O are now 2.95 to 4.14 Å away), and lies 0.7 Å off the site, and one O atom has moved 1.2 Å away from the defect's site. At a charge of +3, it has 6 O at 2.04 to 2.85 Å, where La had 9 O at 2.46 to 2.69 Å (of which 3 O are now 3.07 to 3.39 Å away), and lies 0.6 Å off the site, and 3 O atoms have moved 0.7 to 0.9 Å off their sites. At a charge of 0 the defect has the localised hole. 71% of its orbital is on one O, with 15% on another O nearby. The first O's bond to W, of 1.93 Å, lengthens by 0.19 Å, and its 2 bonds to La, of 2.37 to 2.44 Å, lengthen by between 0.04 and 0.09 Å. The O moves 0.19 Å relative to those neighbours.", "At a charge of 0 the defect can capture an electron from the conduction-band bottom, which frees 3.27 eV. The atoms then move, by 4.8 amu^½ Å in mass-weighted distance, and give 1.35 eV to phonons, so the emission peaks at 1.91 eV. Of that relaxation, 0.34 eV is the correction for the cell's size, mostly for the ions' polarisation beyond it. The motion and its forces are only those within the cell. By the forces that set off that motion, the phonons' mean energy is 46 meV, and so the Huang–Rhys factor is 29. That makes the band 0.59 eV wide at half its height in the cold, and 0.70 eV at 300 K. The two states' parabolas cross 0.68 eV up, which is the classical barrier to capture without light. Any error in HSE06's gap passes into these energies. Stiff modes rule the phonons' mean energy, so the Huang–Rhys factor is a lower bound. The electron is taken from its band's edge, though by this method it first traps itself in this crystal, by 0.61 eV, which would lower the zero-phonon line by as much. In our tests in GaN, this method's emission peaks were 0.15 to 0.9 eV too low.", "By this method a hole also traps itself in the perfect crystal, by 0.83 eV, so no more than the rest of its depth binds it to the defect.", "O₂ is taken as no richer than at 1000 K and 1 bar, and all else is at 0 K. With the Fermi level near enough to the valence-band top, or less than 0.33 eV below the conduction-band bottom, its energy is below zero, so it would form until it had pushed the Fermi level back.", "By this method, the last hole at a charge of +3 is bound hardly more deeply, if at all, than one that traps itself in the perfect crystal, which gains 0.83 eV with its self-interaction avoided. So it may belong or pass to the host, and that charge may not be stable. The charge 0 is stable by only 0.07 eV, which is within this method's error, so it may not be stable at all. Places off the site weren't searched at a charge of −1, and so small an ion may lie lower at one. This Mg has no valence electron left to give once the defect's charge is −1, so at +1 and +3 the further holes are on the host's atoms, some of which may have formed a new bond. Only the nearest neighbours are listed, so longer bonds may be left out. In such a compound of W, HSE06's gap may be too wide as well as too narrow, and the levels' depths err with it. The edges' error also passes into the formation energies of charged states, and of those with a shallow or localised carrier.", "Another form of this crystal is 4 meV per atom lower, so this one may be unstable to a distortion that this supercell can't hold.", "With two or more holes, this defect may have a lower structure than the search found, since two O atoms can then bond, and not every pair was tried. So the values that this is likeliest to change aren't given, and the others are for the structures that were found.", "At one or more charges, the potentials at the distant atoms, on which the correction for the supercell's size is aligned, disagree among themselves. So that correction is unusually uncertain there, and the values that it's likeliest to spoil aren't given."]}, "run_times": {"this_property": ["Our DFT code, r²SCAN single point, 8 runs: from 20 s to 55 s (both of those: 78 atoms, 1 k-point, charged cell) on 4 vCPUs (Intel Xeon), summing to 4.2 min.", "Our DFT code, HSE06 single point with band energies (26 atoms, 3×3×3 k-mesh, bands at 1 k-point): 2.2 min on 16 vCPUs (AMD EPYC).", "Our DFT code, r²SCAN single point with band energies, 2 runs (26 atoms, 60 k-points): 65 s (bands at 4 k-points) and 82 s (bands at 13 k-points) on 4 vCPUs (Intel Xeon).", "Our DFT code, r²SCAN DFPT Γ-point phonons, permittivity and Born charges with their ground state (26 atoms, 36 k-points, further k-points of its own for the field's response): 6 s on one H100 GPU.", "pydefect, finite-size charge corrections, 27 runs: 2 to 5 s each on 4 vCPUs (AMD EPYC), summing to 78 s.", "Its runs, timed or not, include those on the perfect crystal, and any on an element, but not those behind its hull of competing phases."]}}